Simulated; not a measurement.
{"formula": "Sc4PtGaO", "space_group": "Cmcm", "property": "orbital make-up of the electronic states", "method": {"name": "r²SCAN, with Löwdin's projections of the states", "program": "our DFT code", "known_error": "In our tests on 61 crystals, our DFT code and VASP agreed within 0.05 eV on a centre and 1 point on a share nine times in ten, but another choice of orbitals often changes a share by 10 to 60% of itself, and typically moves a centre by 0.1 eV, or by 0.3 for an early metal's d and 0.7 for a metal's p."}, "notes": ["Our DFT code projects the states on free atoms' orbitals, made orthogonal by Löwdin's method, and our own script averages over energy, so counts and shares are approximate.", "A shell's centre is the mean energy of the middle 80% of its filled states, over all its element's atoms, and its marks are the means around their 10% and 90% points. Its count includes its share of the bonds, so a formally empty shell has one too.", "What a shell has below the lowest energy that is counted, as in the 2s bands of N, O and F, is left out, so its count can be short.", "Energies are from the Fermi level, and states are counted down to −12 eV, or −17 for Ga 4s. A shell may have gaps between its marks, so its centre is a mean and needn't be a level. Weight in a distant band can pull a mark far out, and the centre too.", "Densities of states are of both spins, and are converged to about 5%, except beside narrow peaks and in dips. Those at the Fermi level are averaged over about 0.1 eV, so beside a steep edge they take in its tail.", "The rest of the states lies in shells that aren't named, such as most elements' outer s, or in no orbital, as between the atoms. Most metals' empty p shells aren't projected on, so their neighbours' counts and shares take in part of that weight.", "The d shell of Sc is wide enough to take in part of the neighbours' states, so its weight in the filled states and at the Fermi level can be too high.", "These states are calculated without spin–orbit coupling, which would split Pt 5d."], "values": {"filled_shells": {"Sc 3d": {"electrons_per_atom": 1.7, "centre_eV": -2.03, "lower_mark_eV": -6.1, "upper_mark_eV": -0.2}, "Pt 5d": {"electrons_per_atom": 9.0, "centre_eV": -3.42, "lower_mark_eV": -3.8, "upper_mark_eV": -2.9}, "Ga 4s": {"electrons_per_atom": 1.3, "centre_eV": -6.31, "lower_mark_eV": -7.3, "upper_mark_eV": -4.0}, "Ga 4p": {"electrons_per_atom": 3.0, "centre_eV": -1.46, "lower_mark_eV": -3.6, "upper_mark_eV": -0.5}, "O 2p": {"electrons_per_atom": 4.9, "centre_eV": -6.38, "lower_mark_eV": -7.2, "upper_mark_eV": -5.2}}, "states_at_the_fermi_level_per_eV_per_atom": 0.59, "mean_states_per_eV_per_atom_in_ranges_from_the_fermi_level": {"−1.5 to 0 eV": 0.6, "−0.3 to 0 eV": 0.9, "0 to 0.3 eV": 0.39, "0 to 1.5 eV": 0.62}, "shares_at_the_fermi_level_percent": {"Sc 3d": 74, "Ga 4p": 5, "Pt 5d": 3, "the rest": 17}, "states_at_the_fermi_level_per_eV_per_atom_of_its_element": {"Sc 3d": 0.76, "Pt 5d": 0.13, "Ga 4s": 0.012, "Ga 4p": 0.2, "O 2p": 0.018}}, "structure": {"cell": {"a": 6.064, "b": 13.814, "c": 6.047}, "sites": [["Sc", "4c", 0, 0.0666, 0.25], ["Sc", "4c", 0, 0.4208, 0.25], ["Sc", "8d", 0.25, 0.25, 0], ["Pt", "4c", 0, 0.8805, 0.25], ["Ga", "4c", 0, 0.6181, 0.25], ["O", "4c", 0, 0.2537, 0.25]], "relaxed_in": "r²SCAN", "starting_structure": "a calculated one from the Alexandria database"}, "ground_state": {"method": "r²SCAN", "program": "our DFT code", "energy_above_hull_meV_per_atom": 91, "magnetic_order": "none"}, "notes_on_the_results": {"notes": ["Within 1.5 eV of the Fermi level the density of states, per eV and atom and averaged over about 0.1 eV, is highest (1.10) at −0.25 eV. It stays above half of that from −0.47 to +0.08 eV. Within 1.5 eV of the Fermi level it is lowest (0.22) at +0.30 eV."]}, "run_times": {"this_property": ["Our DFT code, r²SCAN single point with density of states (14 atoms, 294 k-points, 1,584-point k-mesh for the density of states): 47 s on 16 vCPUs (AMD EPYC)."]}}